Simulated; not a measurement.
{"formula": "Fr4PoS", "space_group": "P4/mmm", "property": "refractive index and optical absorption", "method": {"name": "r²SCAN+rVV10 by independent particles, moved to HSE06's gap, without excitons, local fields, phonons or spin–orbit coupling", "program": "dft", "known_error": "In our tests on 54 crystals with direct gaps over 1.2 eV, it missed the refractive index measured below the gap by 3% on average, while Abbe numbers were about a quarter too high, and absorption near the edge was often only half the measured."}, "notes": ["If p, d or f levels of Po form a band edge, spin–orbit coupling mixes them, which can brighten a weak or forbidden transition, though not one that parity forbids.", "The onsets share the error of HSE06's gap. We have no test against measurement on compounds of Po or At, and in our tests on 56 of Tl, Pb or Bi, HSE06 without spin–orbit coupling missed the measured gap by 0.5 eV on average, and was usually too wide.", "The remaining notes are on the crystal's structure and ground state.", "Nearly all the compounds of Fr and Po from which the hull is built are copies of like elements' compounds, so a missing competing phase is likelier than usual.", "Without spin–orbit coupling, the gap in r²SCAN+rVV10 of a compound of Pb, Bi or Po can be far wider than the real one, as it is in PbTe and Bi₂Te₃.", "With spin–orbit coupling a gap in r²SCAN+rVV10 is usually too narrow, so it needn't be nearer the real one than the gap without."], "caution": "Some of these results are doubtful; see the notes after them.", "values": {"refractive_index_at_long_wavelengths": 2.03, "electronic_permittivity": 4.11, "refractive_index_at_589_nm": 2.22, "refractive_index_at_589_nm_by_polarisation": {"across c": 2.21, "along c": 2.24}, "birefringence_at_long_wavelengths": 0.024, "birefringence_at_589_nm": 0.036, "abbe_number": null, "onset_of_direct_absorption_at_1_per_μm_eV": 2.44, "onset_above_band_gap_eV": 0.61, "onset_of_direct_absorption_at_10_per_μm_eV": 3.08, "direct_absorption_at_589_nm_per_μm": 0.3, "efficiency_of_an_ideal_solar_cell_0.5_μm_thick_by_direct_absorption_percent": 13.4}, "structure": {"cell": {"a": 6.067, "c": 8.925}, "sites": [["Fr", "4i", 0, 0.5, 0.2737], ["Po", "1a", 0, 0, 0], ["S", "1d", 0.5, 0.5, 0.5]], "relaxed_in": "r²SCAN+rVV10", "starting_structure": "a guess, made by putting other elements into another crystal's structure, with its cell estimated from like compounds, by learned potentials and a fit to DFT's volumes"}, "ground_state": {"method": "r²SCAN+rVV10", "program": "dft", "energy_above_hull_meV_per_atom": 44, "magnetic_order": "none"}, "notes_on_the_results": {"notes": ["Every transition is moved up by 0.49 eV, which makes the least direct gap 1.84 eV, as in HSE06. That is also its band gap.", "The transition across r²SCAN+rVV10's least direct gap, at Γ, is weak: its Kane energy 2|p|²/m is 0.20 eV, as a mean over polarisations (0.30 across c and 0.00 along c). That is summed over the 2 transitions within about 0.03 eV of the lowest. The first transition at that point whose mean Kane energy is 1 eV or more lies 0.61 eV higher.", "Direct absorption that is under 1 per μm, but can still matter in a thick piece, begins at the least direct gap of 1.84 eV.", "The polarisations' onsets lie close together: their spread, from where one reaches 1 per μm to where all do, is 0.04 eV.", "Up to 9 eV, the mean ε₂, smoothed by 0.1 eV, has peaks of 3.7 at 3.4 eV, 6.5 at 5.0 eV and 3.1 at 7.0 eV.", "Light of 589 nm lies above the direct gap, so the index there is the real part of a complex one, which we haven't tested and which can change fast with the wavelength. The mean index rises by 0.2416 from 656 to 486 nm, for an Abbe number of 5.0, which doesn't count, since the crystal absorbs at or near those wavelengths.", "Sunlight (AM1.5G) offers 18.7 mA/cm² above the band gap of 1.84 eV, of which a film 500 nm thick on a mirror, with no reflection at its front, absorbs 9.6. With only the radiative loss of a perfect absorber with that gap, a film's efficiency would be 13.4%.", "Spin–orbit coupling, which is left out, narrows the least direct gap by 0.42 eV, and may move the onsets by as much. The absorption at 589 nm could then be much stronger. A solar cell's efficiency could be far from this one."]}, "run_times": {"this_property": ["HSE06 single point with band energies (6 atoms, 75 k-points, bands at 6 k-points): 31 s on 32 vCPUs (Intel Xeon).", "r²SCAN+rVV10 single point with independent-particle optics, 2 runs (6 atoms, 64 k-points): 32 s (1 k-point for the optics, 13 empty bands) and 2.3 min (53 empty bands, k·p interpolation between the k-points) on 4 vCPUs (Intel Xeon).", "Together these used 28 vCPU-minutes."]}}